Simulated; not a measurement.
{"formula": "C20H34N4O4S2", "space_group": "P-1", "property": "relaxed structure and formation energy", "method": {"name": "r²SCAN+rVV10", "program": "dft", "known_error": "On molecular and organic crystals with hydrogen in our tests, none with a Hubbard U, it put 14 formation energies 0.1 eV per atom below their measured enthalpies, and made volumes 5% too small, on average. Its competing phases and elements may have used any of our builds. Put on one zero, their energies agreed within 0.13 meV per atom in nine of ten, but about one magnetic run in fifty ended in another state."}, "notes": ["The hull is built from a list of measured and predicted phases of these elements, in the same method. Most of those were relaxed by a learned potential and then loosely by DFT, which in a few left the potential's cell as it was.", "The formation energy leaves out zero-point energy, which matters with so much hydrogen, and in our tests those of compounds rich in N–H bonds lay 0.06 to 0.19 eV per atom below their measured enthalpies.", "The cohesive energy is relative to free atoms, and not to free molecules.", "An organic compound can lie far above the hull and still keep, since its bonds change only over high barriers.", "The groups are judged by their atoms' distances, and leave out bonds to metals.", "A label such as C1 counts that element's sites, in the structure's order.", "The formation energy is relative to graphite, H₂ molecules, O₂ molecules, N₂ molecules and orthorhombic S₈.", "Our list of phases has no other structure of this formula, so none was compared.", "In a crystal of molecules, the gap in r²SCAN+rVV10 was typically 35 to 45% narrower than by G₀W₀ in our tests."], "structure": {"cell": {"a": 7.696, "b": 7.427, "c": 10.97, "alpha": 76.38, "beta": 83.64, "gamma": 66.33}, "sites": [["C", "2i", 0.0561, 0.183, 0.0666], ["C", "2i", 0.0811, 0.4619, 0.7116], ["C", "2i", 0.0911, 0.8495, 0.8357], ["C", "2i", 0.1053, 0.2623, 0.416], ["C", "2i", 0.2188, 0.4822, 0.6279], ["C", "2i", 0.2604, 0.0386, 0.0954], ["C", "2i", 0.288, 0.6952, 0.874], ["C", "2i", 0.3965, 0.0695, 0.9879], ["C", "2i", 0.4245, 0.3529, 0.6277], ["C", "2i", 0.4479, 0.7145, 0.788], ["H", "2i", 0.0179, 0.1722, 0.9758], ["H", "2i", 0.0468, 0.3375, 0.0551], ["H", "2i", 0.0581, 0.839, 0.7439], ["H", "2i", 0.0871, 1.0016, 0.8247], ["H", "2i", 0.1055, 0.3417, 0.7939], ["H", "2i", 0.2945, 0.5429, 0.8814], ["H", "2i", 0.2696, 0.0236, 0.5476], ["H", "2i", 0.2709, 0.8826, 0.1151], ["H", "2i", 0.3025, 0.0602, 0.1815], ["H", "2i", 0.3216, 0.696, 0.9682], ["H", "2i", 0.2724, 0.4023, 0.2343], ["H", "2i", 0.3526, 0.0486, 0.9021], ["H", "2i", 0.3856, 0.1052, 0.413], ["H", "2i", 0.3836, 0.2262, 0.969], ["H", "2i", 0.4517, 0.2175, 0.701], ["H", "2i", 0.4723, 0.3056, 0.5385], ["H", "2i", 0.5128, 0.4282, 0.6454], ["O", "2i", 0.3853, 0.4188, 0.1734], ["O", "2i", 0.4238, 0.8442, 0.6904], ["N", "2i", 0.0998, 0.3961, 0.3117], ["N", "2i", 0.263, 0.1047, 0.4588], ["S", "2i", 0.1156, 0.6955, 0.5104]], "relaxed_in": "r²SCAN+rVV10", "before_relaxation": {"source": "a measured one from the Crystallography Open Database", "space_group": "P-1", "cell": {"a": 7.817, "b": 7.836, "c": 11.401, "alpha": 73.31, "beta": 82.02, "gamma": 65.68}, "sites": [["C", "2i", 0.0623, 0.1885, 0.0659], ["C", "2i", 0.0666, 0.4534, 0.7031], ["C", "2i", 0.0853, 0.8449, 0.8385], ["C", "2i", 0.1098, 0.2636, 0.4142], ["C", "2i", 0.205, 0.478, 0.6251], ["C", "2i", 0.2603, 0.0399, 0.0911], ["C", "2i", 0.2777, 0.6872, 0.8697], ["C", "2i", 0.4, 0.0728, 0.9889], ["C", "2i", 0.4088, 0.3476, 0.6244], ["C", "2i", 0.4347, 0.7097, 0.7841], ["H", "2i", 0.03, 0.185, 0.983], ["H", "2i", 0.057, 0.313, 0.058], ["H", "2i", 0.061, 0.838, 0.763], ["H", "2i", 0.077, 0.982, 0.829], ["H", "2i", 0.092, 0.334, 0.766], ["H", "2i", 0.267, 0.581, 0.875], ["H", "2i", 0.269, 0.036, 0.525], ["H", "2i", 0.27, 0.908, 0.106], ["H", "2i", 0.304, 0.034, 0.163], ["H", "2i", 0.311, 0.682, 0.953], ["H", "2i", 0.321, 0.408, 0.219], ["H", "2i", 0.358, 0.053, 0.923], ["H", "2i", 0.374, 0.102, 0.416], ["H", "2i", 0.407, 0.192, 0.974], ["H", "2i", 0.429, 0.232, 0.675], ["H", "2i", 0.439, 0.331, 0.544], ["H", "2i", 0.482, 0.406, 0.639], ["O", "2i", 0.4024, 0.426, 0.1817], ["O", "2i", 0.4137, 0.8411, 0.6932], ["N", "2i", 0.1109, 0.4024, 0.3177], ["N", "2i", 0.2623, 0.1033, 0.4536], ["S", "2i", 0.1104, 0.6979, 0.517]]}}, "values": {"formation_energy_eV_per_atom": -0.262, "energy_above_hull_meV_per_atom": 118, "cohesive_energy_eV_per_atom": 4.49, "band_gap_eV": 3.33, "gap_is_direct": false, "least_direct_gap_eV": 3.36, "density_g_per_cm3": 1.36, "volume_Å3_per_atom": 8.72, "magnetic_order": "none", "covalent_groups_of_non_metals_per_formula_unit": {"C12H22O4": 1, "C4H6N2S": 2}, "dimensions_of_bonding": 0, "is_polar": false, "nearest_neighbours_Å": {"H–N": 1.01, "H–O": 1.07, "C–H": 1.08, "C–O": 1.23, "C–N": 1.32, "C–C": 1.36, "C–S": 1.74}, "neighbours": {"C1, C3, C6, C7 and C8": "2 H at 1.09 to 1.10 Å (104 to 106° apart) and 2 C at 1.50 to 1.53 Å (C–C–C 110 to 116°)", "C2": "1 H at 1.08 Å, 1 C at 1.36 Å and 1 N at 1.37 Å (C–C–N 117°)", "C4": "2 N at 1.32 and 1.34 Å (124° apart) and 1 S at 1.74 Å", "C5": "2 C at 1.36 and 1.49 Å (129° apart) and 1 S at 1.75 Å", "C9": "3 H at 1.09 Å and 1 C at 1.49 Å", "C10": "2 O at 1.23 and 1.31 Å (124° apart) and 1 C at 1.50 Å", "H1, H2, H3, H4, H5, H6, H8, H9, H10, H12, H14, H15, H16 and H17": "1 C at 1.08 to 1.10 Å", "H7 and H13": "1 N at 1.01 to 1.02 Å, facing 1 O at 1.86 to 1.95 Å (N–H···O 149 to 168°)", "H11": "1 O at 1.07 Å, facing 1 N at 1.51 Å (O–H···N 174°)", "O1": "1 H at 1.07 Å and 1 C at 1.31 Å", "O2": "1 C at 1.23 Å", "N1": "2 C at 1.32 and 1.37 Å (111° apart)", "N2": "2 H at 1.01 and 1.02 Å (119° apart) and 1 C at 1.34 Å", "S": "2 C at 1.74 and 1.75 Å (90° apart)"}, "lowest_mixture_of_other_formulas": [{"formula": "(NH4)2S", "space_group": "Fm-3m", "share_of_atoms": 0.344, "formation_energy_eV_per_atom": -0.377, "structure_is_from": "OQMD"}, {"formula": "C", "share_of_atoms": 0.273}, {"formula": "CH4", "space_group": "I-43m", "share_of_atoms": 0.195, "formation_energy_eV_per_atom": -0.258, "structure_is_from": "the Materials Project"}, {"formula": "H2O", "space_group": "R-3", "share_of_atoms": 0.188, "formation_energy_eV_per_atom": -1.067, "structure_is_from": "the Materials Project"}], "energy_above_that_mixture_meV_per_atom": 118}, "measured": ["The calculation began from the structure of COD 4512037 (Yadav et al., Crystal Growth & Design, 2014, doi:10.1021/cg501156p)."], "notes_on_the_results": {"notes": ["DFT reaches this structure both by itself and after a learned potential has taken the relaxation's first steps. No distortion of lower symmetry was looked for, except any that an order of spins or orbitals brings, so the crystal may be unstable against one.", "Its volume ends 8% smaller than in the measured structure from which it began. The calculation leaves out thermal and zero-point expansion.", "The strongest bonds, judged by their lengths, form separate C₁₂H₂₂O₄ and C₄H₆N₂S groups, and the shortest contact between those is H–N at 1.51 Å. Between atoms other than H it is O–N at 2.57 Å.", "No moments survive from a start with parallel spins.", "The band gap is indirect, from a point near k = (0.12, −0.25, 0.03) to the zone-boundary point k = (0.5, 0, 0). The least direct gap lies at the zone-boundary point k = (0.5, 0, 0). Here k is in the reciprocal axes of the conventional cell."]}, "run_times": {"relaxation_and_ground_state": ["The learned potential PET-MAD, first guess at the structure, which DFT may not use (64 atoms): 38 s on 4 vCPUs (AMD EPYC).", "r²SCAN+rVV10 single point, 2 runs (64 atoms, 18 k-points, spin-polarised): 12 to 13 s each on 16 vCPUs.", "r²SCAN+rVV10 relaxation, 5 runs (64 atoms): from 7 s (12 k-points, 2 steps) to 31 s (18 k-points, 14 steps) on 16 vCPUs (AMD EPYC), summing to 86 s.", "r²SCAN+rVV10 single point with band energies, 3 runs (64 atoms, 18 k-points): from 15 s (bands at 38 k-points) to 25 s (bands at 94 k-points) on 16 vCPUs (AMD EPYC), summing to 55 s.", "Together these used 47 vCPU-minutes."]}}